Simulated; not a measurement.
{"formula": "Ag3AuF12", "space_group": "P-1", "property": "surface energy and work function", "of": {"face": "(1 -1 0)", "termination": "F, with F at 0.12 Å and F at 0.95 Å beneath it as cut"}, "method": {"name": "r²SCAN on a slab", "program": "dft", "known_error": "In our r²SCAN tests on four faces of Fe and Ni, work functions were 0.25 to 1.0 eV too low, and Fe's mean surface energy matched measurement; other magnets' are untested."}, "notes": ["The slab was started in the crystal's magnetic order, and no other was tried at the face.", "The surface stress is rough: in our test on one face of a metal, it went from 0.8 to 1.9 N/m with the mesh and the thickness.", "The moments are sizes, for each element's outermost atoms, however deep those lie. Each is within a sphere whose radius is about 0.4 of its atom's shortest bond, so a change in that bond at the face changes the value by that alone.", "The cut parts a slightly buckled plane of atoms, and a face that ends in the whole plane can have very different values.", "The cut breaks 6.5 Ag–F (2.13 to 2.30 Å) bonds per nm², for the two new faces together.", "The slab is bare and stoichiometric. A learned potential (PET-OMat) chose its cut and starting positions, from which r²SCAN relaxed it. A reconstruction may have been missed, and no other thickness was tried.", "The values leave out spin–orbit coupling.", "The remaining notes are on the crystal's structure and ground state.", "Without a U, r²SCAN can turn an insulating oxide or halide with moments into a metal.", "r²SCAN can give a metal moments that are too large, or that the real one lacks, and can choose the wrong order."], "caution": "Some of these results are doubtful; see the notes after them.", "values": {"surface_energy_J_per_m2": 0.25, "work_function_eV": 8.57, "tensile_surface_stress_averaged_over_directions_N_per_m": 0.6, "outer_atoms_move_out_from_slab_middle_A": {"F": 0.02}, "moment_within_spheres_of_topmost_atoms_μB": {"Ag": 0.18}, "their_moment_within_spheres_in_the_crystal_μB": {"Ag": {"least": 0, "greatest": 0.38}}}, "structure": {"cell": {"a": 5.248, "b": 5.722, "c": 7.834, "alpha": 79.6, "beta": 85.96, "gamma": 87.26}, "sites": [["Ag", "1a", 0, 0, 0], ["Ag", "1b", 0, 0, 0.5], ["Ag", "1e", 0.5, 0.5, 0], ["Au", "1h", 0.5, 0.5, 0.5], ["F", "2i", 0.1063, 0.0031, 0.746], ["F", "2i", 0.1812, 0.6596, 0.0733], ["F", "2i", 0.2272, 0.3475, 0.4152], ["F", "2i", 0.3428, 0.1962, 0.0611], ["F", "2i", 0.2936, 0.5211, 0.7079], ["F", "2i", 0.3629, 0.8093, 0.4026]], "relaxed_in": "r²SCAN", "starting_structure": "a guess, made by putting other elements into another crystal's structure, and relaxing or resizing it with learned potentials", "slab": {"atoms": 48, "thickness_A": 11.3, "surface_cell": {"a": 7.95, "b": 7.83, "gamma": 79.8}}}, "ground_state": {"method": "r²SCAN", "program": "dft", "energy_above_hull_meV_per_atom": 0, "magnetic_order": "ferrimagnetic", "kind_of_order_is_decided_in_this_method": false}, "notes_on_the_results": {"notes": ["The atoms of so soft a crystal can stay where the learned potential left them, with forces under the limit, so the outer atoms' moves are unsure."]}, "run_times": {"this_property": ["The learned potential PET-OMat, first guess at the structure, which DFT may not use (16 atoms): 12 s on 4 vCPUs (AMD EPYC).", "The learned potential PET-OMat, screening and relaxations of candidate slabs, 4 runs: from 2.5 min (at most 96 atoms, 1 face) to 12 min (at most 96 atoms, 14 faces) on 16 vCPUs (AMD EPYC), summing to 22 min.", "r²SCAN relaxation in a fixed cell, 7 runs (spin-polarised, cell with vacuum): from 2.9 min (32 atoms, 35 k-points, 8 steps) to 15 min (64 atoms, 28 k-points, 9 steps) on 16 vCPUs (AMD EPYC), summing to 41 min.", "r²SCAN single point, 11 runs (spin-polarised): from 80 s (16 atoms, 882 k-points) to 6.4 min (64 atoms, 55 k-points, cell with vacuum) on 16 vCPUs, summing to 39 min.", "r²SCAN single point with band energies, 2 runs (spin-polarised, cell with vacuum): 3.7 min (32 atoms, 77 k-points, bands at 29 k-points) and 7.4 min (64 atoms, 36 k-points, bands at 14 k-points) on 16 vCPUs (AMD EPYC).", "Together these used 30 vCPU-hours.", "These runs were for 6 cuts of its faces together."]}}